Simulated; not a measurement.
{"formula": "Ga4SbAs3", "space_group": "P-43m", "property": "effective masses", "method": {"name": "r²SCAN+rVV10 without spin–orbit coupling or phonons, as the bare bands' conductivity masses, averaged over each edge's carriers at 300 K", "program": "The DFT code and BoltzTraP2 26.3.1", "known_error": "In our tests against HSE06 with spin–orbit coupling, r²SCAN's mean masses were 8% off for the electrons of 12 semiconductors and 13% off for the holes of nine, which were mostly too light."}, "notes": ["The distance to the next band is the least at one k-point, among the states within 0.1 eV of the edge.", "A density-of-states mass gives the effective density of states at 300 K, and can lie under the conductivity mass where a band isn't parabolic.", "Spin–orbit coupling on its heavy atoms can change the masses markedly.", "Spin–orbit coupling splits a degenerate valence top, and in our tests on nine cubic crystals made the holes' density-of-states mass 1.8 times lighter.", "The remaining notes are on the crystal's structure and ground state.", "The ground state's two gaps alone don't show whether spin–orbit coupling has inverted the bands.", "With spin–orbit coupling a gap in r²SCAN+rVV10 is usually too narrow, unless the bands are inverted, so it needn't be nearer the real one than the gap without."], "caution": "The crystal's structure or ground state is in some doubt; see the notes after the results.", "values": {"electron_mass_mₑ": 0.052, "electron_density_of_states_mass_mₑ": 0.045, "effective_density_of_conduction_states_at_300_K_per_cm3": 2.4e+17, "conduction_bottom_at": "Γ", "distance_to_the_next_conduction_band_eV": 1.05, "hole_mass_mₑ": 0.34, "hole_density_of_states_mass_mₑ": 1.1, "effective_density_of_valence_states_at_300_K_per_cm3": 3e+19, "valence_top_at": "Γ", "distance_to_the_next_valence_band_eV": 0.0}, "structure": {"cell": {"a": 5.764}, "sites": [["Ga", "4e", 0.2584, 0.2584, 0.2584], ["Sb", "1a", 0, 0, 0], ["As", "3c", 0, 0.5, 0.5]], "relaxed_in": "r²SCAN+rVV10", "starting_structure": "an ordered model of a disordered alloy, made by putting other elements into a structure from the Materials Project or the Crystallography Open Database and relaxing it with the learned potential PET-OMat"}, "ground_state": {"method": "r²SCAN+rVV10", "program": "dft", "energy_above_hull_meV_per_atom": 29, "magnetic_order": "none"}, "notes_on_the_results": {"notes": ["Three bands meet at the valence top.", "The remaining notes are on the crystal's structure and ground state.", "In r²SCAN+rVV10, a gap as narrow as this crystal's is often half the real one, or less."]}, "run_times": {"this_property": ["r²SCAN+rVV10 single point with band energies, 2 runs (8 atoms, 128 k-points): 10 s (bands at 20 k-points) and 18 s (bands at 81 k-points) on 4 vCPUs (AMD EPYC).", "r²SCAN+rVV10 single point with band energies, 4 runs (8 atoms, 128 k-points): from 7 s (bands at 140 k-points) to 16 s (bands at 320 k-points) on 16 vCPUs (AMD EPYC), summing to 48 s.", "BoltzTraP2, band interpolation and Boltzmann transport (8 atoms, 6 bands, 440 irreducible k-points): 22 s on 4 vCPUs (AMD EPYC).", "Together these used 16 vCPU-minutes."]}}